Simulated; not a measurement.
{"molecule": "OsF3", "what": "How osmium trifluoride ionises, takes up an electron and breaks into ions, in the gas", "formula": "F3Os", "about": "Each species is calculated as one molecule in vacuum, in its lowest form found. Molecules are chosen to fill series, and some have never been made.", "series": ["The ions of MF3, in the gas", "The ions of OsX3, in the gas", "The ions of OsFₙ, in the gas", "Ions by the loss of F from MF3, in the gas", "Ions by the loss of X from OsX3, in the gas", "Ions by the loss of F from OsFₙ, in the gas"], "method": {"program": "PySCF 2.15.1, with density fitting. Our own code converges most of its orbitals, by direct minimisation, moves the atoms, and does some of its sums in a faster order.", "structures": "Relaxed in ωB97X-D3(BJ) and def2-TZVP (def2-SVP on C and H past 12 atoms), with core potentials beyond Kr, and with diffuse s and p functions for an anion. Differences of its forces gave the harmonic vibrations. Hirshfeld's charges and spins rest on spherical, spin-restricted Hartree–Fock atoms in their ground configurations, with fractional fillings.", "search": "A neutral's shapes, conformers and spins were searched with the learned potential OrbMol-v2, and then with DFT. Each ion was relaxed in its likely spins, first in def2-SVP, from the neutral's structure, from forms that the potential proposed and, with up to 8 atoms, from stretched and bent ones. It's the lowest form that any start reached, even if its bonds changed. Other isomers weren't searched for, and may lie lower.", "energies": "Differences of single points on those structures, with all electrons and scalar relativity (X2C), in x2c-TZVPPall with diffuse s, p and d functions (on H, x2c-TZVPall with a diffuse s). Each electronic state is the lowest found in ωB97X-D3(BJ), and the other methods start from it. Open shells are unrestricted, and so is a singlet where that was found to lower it. The main method is ωB97M-V, whose VV10 term is added after convergence, and B2GP-PLYP is a double hybrid. Each species has the spin that is lowest in ωB97M-V, unless all three other functionals put another lower. PBE0, and r²SCAN more so, tend to spread a hole or an extra electron too widely, which makes such ions too stable. An anion counts only if it holds its electron, in ωB97M-V and at its own structure, since the energy of one that doesn't depends on the basis.", "CCSD(T)": "On BHandHLYP's determinant of the same state, in x2c-QZVPPall with diffuse s to f functions (on H, x2c-TZVPPall with diffuse s and p). The empty orbitals are cut to the natural ones with fillings over about 10⁻⁴, and MP2 adds the rest. The valence is correlated, with the outer core of groups 1 to 12 and the filled d shell of groups 13 and 14. It isn't extrapolated to a complete basis.", "shared_terms": "Every method's value includes the same spin–orbit shift, from two-component X2C with Boettger's screening, in a split-valence basis, with 30% exact and 70% non-collinear Slater exchange, whose spin part is scaled where a transition metal's spin would otherwise change. In tests that scaling itself lowered a state by up to 0.14 eV (2% of an ionisation energy), and which states had it isn't recorded. The shift can also miss much of a degenerate level's lowering, which matters most in small radicals of heavy metals. Adiabatic values and thresholds are for 0 K, with the same unscaled zero-point energies. Vertical ones have none. An affinity is positive where the anion lies below the neutral."}, "checks_against_measurements": ["On 24 measured vertical ionisation energies of transition metals' compounds (d⁰ and d¹⁰ halides and oxides, metallocenes and two carbonyls), ωB97M-V is off by a mean of 0.22 eV (2.3%), which passes the limit of 5% that was set beforehand, as do its trends. It had no case like this one, so this counts as unchecked.", "On 23 measured adiabatic ionisation energies of transition metals' compounds (small oxides, carbonyls, Cp compounds and three monofluorides), ωB97M-V is off by a mean of 0.22 eV (2.9%), which passes the limit of 5% that was set beforehand, as do its trends. It had no case like this one, so this counts as unchecked.", "On 36 measured adiabatic electron affinities of transition metals' compounds (mostly oxides and carbonyls, with only two halides), ωB97M-V is off by a mean of 0.20 eV (9.8%), which passes the limit of 12% that was set beforehand, as do its trends. It had no case like this one, so this counts as unchecked.", "On 14 measured vertical detachment energies (two thirds of them of metal halides' closed-shell anions), ωB97M-V is off by a mean of 0.13 eV (2.7%), but that is too few to judge. It gave no value for 1 more. Its mean signed error is -2.0%, and its largest is 0.22 eV. Its differences between related molecules are 17% off, and 5 of the 5 that are clearly not zero have the right sign. The other methods' mean errors are PBE0-D3(BJ) 11.1% on 14, r²SCAN-D4 15.0% on 14, B2GP-PLYP-D3(BJ) 5.4% on 14, CCSD(T) 1.2% on 14.", "On 16 measured thresholds of dissociative ionisation (of halomethanes, three hydrides and three carbonyls), ωB97M-V is off by a mean of 0.25 eV (2.1%), which passes the limit of 3% that was set beforehand, as do its trends. It had no case like this one, so this counts as unchecked.", "Vertical affinities and the other thresholds have no check of their own."], "check_of_the_search": "120 of these molecules, of up to 25 atoms, were drawn at random and calculated again from other starts, with twice the search. Of 63 main-group ones, 59 kept their ionisation energies and adiabatic affinity within 0.05 eV (about 0.5% of an ionisation energy), and in 1 a value changed by over 0.2 eV or only one search found the ion. Of 57 with a transition metal, 54 kept their ionisation energies and adiabatic affinity within 0.05 eV (about 0.5% of an ionisation energy), and in none a value changed by over 0.2 eV or only one search found the ion.", "check_in_a_second_code": "Psi4 1.11 repeated ωB97M-V's single points for 56 small molecules drawn at random, from its own first guess and with no search for the electronic state. Of 99 adiabatic ionisation energies and affinities, 88 agree within 0.02 eV (about 0.2% of an ionisation energy, or 1% of an affinity), and 9 differ by over 0.1 eV. In 8 of those Psi4's total energies are the higher, as they would be if it stopped in a higher state. The median difference is 0.3 meV. ", "doubts": ["Some of these results are doubtful; see the notes after them."], "ionisation": {"vertical_ionisation_energy": {"eV": {"ωB97M-V": 10.52, "PBE0-D3(BJ)": 10.31, "r²SCAN-D4": 10.19, "B2GP-PLYP-D3(BJ)": 10.39, "CCSD(T)": 10.37}, "agreement": "They agree on its sign, and span 0.33 eV (3% of ωB97M-V's).", "of_which_eV": {"spin–orbit": -0.02}}, "adiabatic_ionisation_energy": {"eV": {"ωB97M-V": 9.74, "PBE0-D3(BJ)": 9.66, "r²SCAN-D4": 9.5, "B2GP-PLYP-D3(BJ)": 9.66, "CCSD(T)": 9.77}, "agreement": "They agree on its sign, and span 0.27 eV (3% of ωB97M-V's).", "of_which_eV": {"zero-point": 0.03, "spin–orbit": -0.12}}, "the_ion's_relaxation_from_the_neutral's_structure_in_ωB97M-V_eV": -0.71, "the_orbital_that_is_emptied_in_ωB97M-V": {"percent_on": {"Os 5d": 73, "Os 6s": 24}, "rms_radius_Å": 1.2, "without_that_electron_it_is_a": "quintet"}}, "attachment": {"vertical_electron_affinity": {"eV": {"ωB97M-V": 2.22, "PBE0-D3(BJ)": 2.16, "r²SCAN-D4": 2.05, "B2GP-PLYP-D3(BJ)": 2.26, "CCSD(T)": 2.27}, "agreement": "They agree on its sign, and span 0.22 eV (10% of ωB97M-V's).", "of_which_eV": {"spin–orbit": 0.09}}, "adiabatic_electron_affinity": {"eV": {"ωB97M-V": 2.62, "PBE0-D3(BJ)": 2.53, "r²SCAN-D4": 2.44, "B2GP-PLYP-D3(BJ)": 2.62, "CCSD(T)": 2.75}, "agreement": "They agree on its sign, and span 0.31 eV (12% of ωB97M-V's).", "of_which_eV": {"zero-point": 0.03, "spin–orbit": -0.02}}, "anion's_vertical_detachment_energy": {"eV": {"ωB97M-V": 2.99, "PBE0-D3(BJ)": 2.95, "r²SCAN-D4": 2.9, "B2GP-PLYP-D3(BJ)": 3.02, "CCSD(T)": 3.09}, "agreement": "They agree on its sign, and span 0.19 eV (6% of ωB97M-V's).", "of_which_eV": {"spin–orbit": -0.4}}, "the_ion's_relaxation_from_the_neutral's_structure_in_ωB97M-V_eV": -0.49, "the_extra_electron's_orbital_in_the_relaxed_anion_in_ωB97M-V": {"percent_on": {"Os 5d": 44, "Os 6s": 24, "F 2p": 22, "beyond the free atoms' filled and partly filled shells": 8}, "rms_radius_Å": 1.6, "without_that_electron_it_is_a": "quartet"}}, "breaking": {"a_threshold_is": "The least energy that an electron has to bring, for two parts at rest in their lowest forms. An ion can appear later than that, since no barrier or rate of breaking is calculated, and attachment happens only at the molecule's resonances, which aren't calculated either. A negative threshold means that the step gives out energy. To break a bond into neutrals or an ion pair, an electron usually has to excite the molecule first, which can take several eV more than the energy given. Only the breaks that are listed were calculated, and another, such as one within a ligand or the loss of H2 or HX, may need less.", "breaks": [{"parts": [{"species": "OsF2", "name": "osmium difluoride", "spins": {"OsF2": "quintet", "OsF2⁺": "sextet", "OsF2⁻": "quartet"}, "in_ωB97M-V_eV": {"adiabatic ionisation energy": 10.03, "adiabatic electron affinity": 2.41}}, {"species": "F", "name": "fluorine atom", "spins": {"F": "doublet", "F⁺": "triplet", "F⁻": "singlet"}, "in_ωB97M-V_eV": {"adiabatic ionisation energy": 17.43, "adiabatic electron affinity": 3.34}}], "thresholds": [{"bond dissociation energy at 0 K": "OsF3 → OsF2 + F", "eV": {"ωB97M-V": 3.8, "PBE0-D3(BJ)": 3.72, "r²SCAN-D4": 4.14, "B2GP-PLYP-D3(BJ)": 3.73, "CCSD(T)": 3.7}, "agreement": "They agree on its sign, and span 0.44 eV (12% of ωB97M-V's).", "of_which_eV": {"zero-point": -0.06, "spin–orbit": -0.09}}, {"dissociative ionisation": "e⁻ + OsF3 → OsF2⁺ + F + 2 e⁻", "eV": {"ωB97M-V": 13.82, "PBE0-D3(BJ)": 13.57, "r²SCAN-D4": 13.9, "B2GP-PLYP-D3(BJ)": 13.68, "CCSD(T)": 13.5}, "agreement": "They agree on its sign, and span 0.40 eV (3% of ωB97M-V's).", "of_which_eV": {"zero-point": -0.05, "spin–orbit": -0.03}, "dissociation_energy_of_OsF3⁺_into_these_in_ωB97M-V_eV": 4.09}, {"dissociative ionisation": "e⁻ + OsF3 → OsF2 + F⁺ + 2 e⁻", "eV": {"ωB97M-V": 21.23, "PBE0-D3(BJ)": 21.16, "r²SCAN-D4": 21.66, "B2GP-PLYP-D3(BJ)": 21.1, "CCSD(T)": 21.02}, "agreement": "They agree on its sign, and span 0.64 eV (3% of ωB97M-V's).", "of_which_eV": {"zero-point": -0.06, "spin–orbit": -0.08}, "dissociation_energy_of_OsF3⁺_into_these_in_ωB97M-V_eV": 11.49}, {"dissociative attachment": "e⁻ + OsF3 → OsF2⁻ + F", "eV": {"ωB97M-V": 1.39, "PBE0-D3(BJ)": 1.46, "r²SCAN-D4": 1.77, "B2GP-PLYP-D3(BJ)": 1.3, "CCSD(T)": 1.24}, "agreement": "They agree on its sign, and span 0.53 eV (38% of ωB97M-V's).", "of_which_eV": {"zero-point": -0.07, "spin–orbit": -0.06}, "dissociation_energy_of_OsF3⁻_into_these_in_ωB97M-V_eV": 4.01}, {"dissociative attachment": "e⁻ + OsF3 → OsF2 + F⁻", "eV": {"ωB97M-V": 0.46, "PBE0-D3(BJ)": 0.51, "r²SCAN-D4": 0.85, "B2GP-PLYP-D3(BJ)": 0.38, "CCSD(T)": 0.35}, "agreement": "They agree on its sign, and span 0.50 eV (109% of ωB97M-V's).", "of_which_eV": {"zero-point": -0.06, "spin–orbit": -0.08}, "dissociation_energy_of_OsF3⁻_into_these_in_ωB97M-V_eV": 3.09}, {"ion pair": "e⁻ + OsF3 → OsF2⁺ + F⁻ + e⁻", "eV": {"ωB97M-V": 10.49, "PBE0-D3(BJ)": 10.35, "r²SCAN-D4": 10.61, "B2GP-PLYP-D3(BJ)": 10.32, "CCSD(T)": 10.16}, "agreement": "They agree on its sign, and span 0.45 eV (4% of ωB97M-V's).", "of_which_eV": {"zero-point": -0.05, "spin–orbit": -0.03}}]}], "notes": ["In ωB97M-V the lowest dissociative ionisation here is e⁻ + OsF3 → OsF2⁺ + F + 2 e⁻, at 13.82 eV. It's the lowest in the other methods too.", "In ωB97M-V the lowest dissociative attachment here is e⁻ + OsF3 → OsF2 + F⁻, at 0.46 eV. It's the lowest in the other methods too."]}, "structures": [{"species": "OsF3", "spin": "quartet", "⟨S²⟩_in_ωB97M-V": 3.76, "spins_relaxed": ["doublet", "quartet", "sextet"], "electronic_energies_of_other_low_spins_over_this_one_eV": {"doublet": {"ωB97M-V": 0.37, "PBE0-D3(BJ)": 0.39, "r²SCAN-D4": 0.38, "B2GP-PLYP-D3(BJ)": 0.41, "note": "This is a mixture of spins (⟨S²⟩ is 1.11 in ωB97M-V), so the pure doublet's gap may differ much."}}, "starts_relaxed": {"by the learned potential": 54, "by DFT": 16}, "in_ωB97X-D3(BJ)": {"parts": [{"part": "Os", "count": 1, "Hirshfeld_charge_e": 0.58, "Hirshfeld_spin": 2.49}, {"part": "F", "count": 2, "distances_Å": {"Os–F": 1.846}, "Hirshfeld_charge_e": -0.19, "Hirshfeld_spin": 0.19}, {"part": "F", "count": 1, "distances_Å": {"Os–F": 1.859}, "Hirshfeld_charge_e": -0.2, "Hirshfeld_spin": 0.14}], "angles_degrees": {"F–Os–F": [88, 135, 136]}, "zero_point_energy_eV": 0.158, "harmonic_wavenumbers_cm⁻¹": "59 187 251 669 671 720", "atoms_Å": "Os 0.000 0.000 0.000; F -1.615 -0.696 0.560; F 0.632 -0.236 1.717; F 0.707 0.658 -1.589"}}, {"species": "OsF3⁺", "spin": "triplet", "⟨S²⟩_in_ωB97M-V": 2.01, "spins_relaxed": ["singlet", "triplet", "quintet"], "electronic_energies_of_other_low_spins_over_this_one_eV": {"singlet": {"ωB97M-V": 0.41, "PBE0-D3(BJ)": 0.4, "r²SCAN-D4": 0.33, "B2GP-PLYP-D3(BJ)": 0.44, "note": "This is a mixture of spins (⟨S²⟩ is 1.02 in ωB97M-V), so the pure singlet's gap may differ much. It's probably about twice as large."}}, "starts_relaxed": {"by the learned potential": 54, "by DFT": 22}, "in_ωB97X-D3(BJ)": {"parts": [{"part": "Os", "count": 1, "Hirshfeld_charge_e": 1.01, "Hirshfeld_spin": 1.64}, {"part": "F", "count": 3, "distances_Å": {"Os–F": 1.762}, "Hirshfeld_charge_e": 0.0, "Hirshfeld_spin": 0.12}], "angles_degrees": {"F–Os–F": [120]}, "zero_point_energy_eV": 0.185, "harmonic_wavenumbers_cm⁻¹": "159 183 185 817 818 826", "atoms_Å": "Os 0.000 0.000 0.000; F -1.660 -0.581 0.103; F 1.033 -0.032 1.427; F 0.627 0.612 -1.528"}}, {"species": "OsF3⁻", "spin": "quintet", "⟨S²⟩_in_ωB97M-V": 6.01, "spins_relaxed": ["singlet", "triplet", "quintet"], "electronic_energies_of_other_low_spins_over_this_one_eV": {"triplet": {"ωB97M-V": 0.27, "PBE0-D3(BJ)": 0.3, "r²SCAN-D4": 0.28, "B2GP-PLYP-D3(BJ)": 0.26}}, "starts_relaxed": {"by the learned potential": 54, "by DFT": 22}, "in_ωB97X-D3(BJ)": {"parts": [{"part": "Os", "count": 1, "Hirshfeld_charge_e": 0.08, "Hirshfeld_spin": 3.45}, {"part": "F", "count": 1, "distances_Å": {"Os–F": 2.034}, "Hirshfeld_charge_e": -0.4, "Hirshfeld_spin": 0.24}, {"part": "F", "count": 2, "distances_Å": {"Os–F": 1.927}, "Hirshfeld_charge_e": -0.34, "Hirshfeld_spin": 0.16}], "angles_degrees": {"F–Os–F": [95, 171]}, "zero_point_energy_eV": 0.131, "harmonic_wavenumbers_cm⁻¹": "166 166 167 463 574 580", "atoms_Å": "Os 0.000 0.000 0.000; F -1.891 -0.749 0.037; F 0.337 -0.335 1.868; F -0.043 0.447 -1.875"}}], "notes_on_the_results": {"doubts": ["The spin–orbit shift, which is only rough for a transition metal's ions, is 0.40 eV for the anion's vertical detachment energy.", "The lowest state of OsF3 at the anion's structure differs from the anion's by more than one electron's orbital, so a spectrum's first strong band may be another's."]}, "run_times": ["search over shapes, conformers and spins, with the learned potential OrbMol-v2, 2 runs (3 to 4 atoms): 11 to 31 s each on 4 vCPUs (AMD EPYC).", "ωB97X-D3(BJ) relaxations of a neutral species, with its vibrations, and its single points in four functionals and with spin–orbit coupling, and its ions at that structure, its Hartree–Fock orbitals and its dipole in small fields, in PySCF, 3 runs (1 to 4 atoms): 14 to 1,248 s each on 4 vCPUs (AMD EPYC).", "CCSD(T) in a quadruple-zeta basis, in PySCF, 6 runs (4 atoms): 326 to 659 s each on 16 vCPUs (AMD EPYC, Intel Xeon).", "search over the ions' shapes, conformers and spins, with the learned potential OrbMol-v2, 2 runs (3 to 4 atoms): 25 to 32 s each on 4 vCPUs (AMD EPYC).", "ωB97X-D3(BJ) relaxations of a cation, with its vibrations, and its single points in four functionals and with spin–orbit coupling, in PySCF, 3 runs (1 to 4 atoms): 10 to 975 s each on 4 vCPUs (AMD EPYC).", "ωB97X-D3(BJ) relaxations of an anion, with its vibrations, and its single points in four functionals and with spin–orbit coupling, in PySCF, 3 runs (1 to 4 atoms): 13 to 1,391 s each on 4 vCPUs (AMD EPYC).", "CCSD(T) in a quadruple-zeta basis, in PySCF, 6 runs (3 atoms): 152 to 322 s each on 8 vCPUs (AMD EPYC, Intel Xeon).", "CCSD(T) in a quadruple-zeta basis, in PySCF, 3 runs (1 atoms): 7 to 8 s each on 4 vCPUs (AMD EPYC)."]}